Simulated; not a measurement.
{"formula": "LiSr2BiO", "space_group": "P4/mmm", "property": "spin–orbit splittings at the band edges", "method": {"name": "r²SCAN with spin–orbit coupling", "program": "dft", "known_error": "In our tests on 11 semiconductors with no atom heavier than tellurium, r²SCAN's split-off energies were typically 5% under the measured ones (in Carrier and Wei, arXiv:cond-mat/0403409), while its gaps are usually too narrow, and its spin splittings have had only one test against measurement (Sakano et al., arXiv:1205.3005)."}, "notes": ["The bands, and so the gap, were made self-consistent with spin–orbit coupling, with no atom moved.", "The remaining notes are on the crystal's structure and ground state.", "Without spin–orbit coupling, the gap in r²SCAN of a compound of Pb, Bi or Po can be far wider than the real one, as it is in PbTe and Bi₂Te₃.", "With spin–orbit coupling a gap in r²SCAN is usually too narrow, so it needn't be nearer the real one than the gap without."], "values": {"r²SCAN_gap_without_the_coupling_eV": 0.31, "r²SCAN_gap_with_the_coupling_eV": 0.0}, "structure": {"cell": {"a": 5.121, "c": 4.581}, "sites": [["Li", "1a", 0, 0, 0], ["Sr", "2e", 0, 0.5, 0.5], ["Bi", "1c", 0.5, 0.5, 0], ["O", "1b", 0, 0, 0.5]], "relaxed_in": "r²SCAN", "starting_structure": "a calculated one from the Alexandria database"}, "ground_state": {"method": "r²SCAN", "program": "dft", "energy_above_hull_meV_per_atom": 70, "magnetic_order": "none"}, "notes_on_the_results": {"notes": ["With the coupling any gap is under 0.05 eV in this functional, so there are no band edges to tell of.", "HSE06 with the coupling keeps a gap, of 0.10 eV."]}, "run_times": {"this_property": ["r²SCAN+SOC single point with band energies (5 atoms, 128 k-points, with a search for the band edges over many further k-points): 7 s on 16 vCPUs (Intel Xeon)."]}}